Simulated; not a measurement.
{"formula": "YCu2Si2", "space_group": "I4/mmm", "property": "electric field gradients and quadrupole couplings", "method": {"name": "r²SCAN", "program": "dft", "known_error": "In our tests on 74 crystals, 83 quadrupole couplings of various elements lay typically 10% from the measured ones, and within 25% four times in five, though small ones can be far off."}, "notes": ["The gradients are for atoms at rest. Vzz is the tensor's principal value of largest size. A coupling is the size of eQVzz/h, for the isotope's tabulated quadrupole moment Q (Stone, IAEA, INDC(NDS)-0833, 2021)."], "caution": "Some of these results are doubtful; see the notes after them.", "values": {"sites": {"Y": {"Vzz_1e21_V_per_m2": 1.4, "asymmetry": 0.0}, "Cu": {"Vzz_1e21_V_per_m2": -1.39, "asymmetry": 0.0, "Vzz_axis": "along c", "isotope": "63Cu", "quadrupole_coupling_size_MHz": 7.37, "highest_NQR_line_MHz": 3.69}, "Si": {"Vzz_1e21_V_per_m2": 1.14, "asymmetry": 0.0}}}, "structure": {"cell": {"a": 3.969, "c": 9.894}, "sites": [["Y", "2a", 0, 0, 0], ["Cu", "4d", 0, 0.5, 0.25], ["Si", "4e", 0, 0, 0.3813]], "relaxed_in": "r²SCAN", "starting_structure": "a calculated one from the Materials Project"}, "ground_state": {"method": "r²SCAN", "program": "dft", "energy_above_hull_meV_per_atom": 0, "magnetic_order": "none"}, "notes_on_the_results": {"notes": ["By Löwdin's projections, Cu's d orbitals hold 9.69 electrons, and dxy + dx²−y² − (dxz + dyz)/2 − dz² is +0.02, with z along the axis of Vzz. These counts move charge from anions to cations, so they compare only between sites with like neighbours, and to about 0.03 electron. A positive imbalance makes Vzz more positive, but uneven p orbitals, which aren't counted, often outweigh it.", "At Y and Si, a coarser mesh of k-points may change the gradient by up to a quarter, or by 0.04 × 10²¹ V/m² where it is small."]}, "run_times": {"this_property": ["r²SCAN single point with electric field gradients, 2 runs (5 atoms): 9 s (3,087 k-points) and 14 s (5,400 k-points) on 4 vCPUs (AMD EPYC).", "r²SCAN single point (5 atoms, 1,125 k-points): 6 s on 4 vCPUs (AMD EPYC).", "Together these used 1.9 vCPU-minutes."]}}